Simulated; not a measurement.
{"molecule": "LaCl3(PH3)", "what": "The cross section and rate for the ionisation of trichloro(phosphine)lanthanum by electrons, with its polarisability, in the gas", "formula": "H3Cl3LaP", "ligands": {"PH3": "phosphine"}, "about": "Each species is calculated as one molecule in vacuum, in its lowest form found. Molecules are chosen to fill series, and some have never been made.", "series": ["The ions of MCl3(PH3), in the gas", "The ions of LaCl3L (L neutral), in the gas"], "method": {"structure": "The lowest form found of the neutral, a singlet, from starts that the learned potential OrbMol-v2 proposed. It was relaxed in ωB97X-D3(BJ), in PySCF.", "cross_section": "The binary-encounter-Bethe (BEB) model of Kim and Rudd (Phys. Rev. A 50, 3954), a formula with no fitted constant, on the binding and kinetic energies of Hartree–Fock orbitals from PySCF 2.15.1. Those are in def2-TZVP. The level with the largest share (94%) of the orbital that ωB97X-D3(BJ)'s ion lacks is moved to ωB97M-V's vertical ionisation energy, as is any that lies above that, and the others keep Hartree–Fock's energies, which are often too deep. The rates depend strongly on those levels, so they're rougher than the peak. It's the total over all the ions that a collision gives, but leaves out excitation followed by autoionisation. Orbitals of like energies are listed together. Atoms beyond Ne have that basis uncontracted, and SBKJC core potentials, after Huo and Kim (Chem. Phys. Lett. 319, 576). Ionisation from those cores is left out.", "on_G₀W₀'s_levels": "The same sum, on ωB97X-D3(BJ)'s orbitals in that basis, with their binding energies from PySCF's G₀W₀ (density-fitted, by analytic continuation), and with no level moved. Each estimates a band of the photoelectron spectrum, without spin–orbit coupling, though beyond about 20 eV a real band often breaks up into satellites. Levels that DFT puts deeper than 40 eV only keep DFT's energies, and are marked so. A level's make-up is Löwdin's, in the free atoms' orbitals.", "dipole_and_polarisability": "ωB97M-V without its VV10 term, in PySCF, with all electrons in x2c-TZVPPall and diffuse functions. The polarisability is the electronic part alone, from the dipole in small static fields."}, "checks_against_measurements": ["On 1 measured peak cross section of a transition metal's compound, BEB on Hartree–Fock's levels is off by 0.30 Å² (2.0%), but that is too few to judge. BEB on G₀W₀'s levels is off by 9.7%.", "The rates, and the cross sections away from the peak, aren't checked.", "On 23 measured first photoelectron bands of transition metals' compounds (mostly closed shells), G₀W₀ is off by a mean of 0.25 eV (2.6%) and at most 0.7 eV, which passes the limit of 5% that was set beforehand. Their deeper levels aren't checked.", "On 16 measured polarisabilities (of hydrides, halides, three metallocenes and OsO4), ωB97M-V is off by a mean of 0.31 Å³ (3.6%), which passes the limit of 6% that was set beforehand, as do its trends. It had no case like this one, so this counts as unchecked."], "vertical_ionisation_energy_eV": {"ωB97M-V": 10.84, "PBE0-D3(BJ)": 10.21, "r²SCAN-D4": 9.9, "B2GP-PLYP-D3(BJ)": 10.66, "CCSD(T)": 10.88}, "Hartree–Fock_orbitals_[binding_eV,kinetic_eV,electrons]": [[11.6, 21.5, 2, "moved to the ionisation energy"], [11.7, 23.8, 4, "moved to the ionisation energy"], [11.8, 22.3, 2], [12.1, 21.3, 4], [12.6, 22.5, 4], [12.8, 16.6, 2], [12.9, 23.0, 2], [16.0, 16.7, 4], [24.8, 10.7, 2], [26.7, 21.1, 4], [28.1, 15.4, 2], [29.1, 22.9, 2], [30.3, 17.7, 4], [49.7, 17.0, 2]], "BEB_cross_section_Å²": {"12 eV": 0.473, "15 eV": 3.4, "20 eV": 8.24, "30 eV": 14.1, "50 eV": 18.6, "70 eV": 19.2, "100 eV": 18.2, "200 eV": 13.9, "500 eV": 7.88, "1000 eV": 4.71}, "its_peak": {"eV": 66, "Å²": 19.2}, "BEB_rate_coefficient_for_Maxwellian_electrons_m³_per_s": {"kT = 2 eV": {"value": 4.5e-16, "with_the_methods'_highest_and_lowest_ionisation_energies": [4.5e-16, 6.6e-16]}, "kT = 3 eV": {"value": 4.1e-15, "with_the_methods'_highest_and_lowest_ionisation_energies": [4.1e-15, 5.3e-15]}, "kT = 5 eV": {"value": 2.8e-14, "with_the_methods'_highest_and_lowest_ionisation_energies": [2.8e-14, 3.3e-14]}, "kT = 10 eV": {"value": 1.4e-13, "with_the_methods'_highest_and_lowest_ionisation_energies": [1.4e-13, 1.6e-13]}}, "on_G₀W₀'s_levels": {"G₀W₀_levels_[binding_eV,kinetic_eV,electrons,make-up]": [[11.0, 23.2, 8, "96% Cl 3p"], [11.3, 21.4, 4, "89% Cl 3p"], [11.8, 22.6, 6, "85% Cl 3p"], [12.2, 16.2, 2, "64% P 3p"], [15.3, 16.7, 4, "49% H 1s, 46% P 3p"], [22.4, 10.6, 2, "56% P 3s, 37% H 1s"], [22.9, 18.9, 4, "76% Cl 3s"], [23.4, 15.0, 2, "87% Cl 3s"], [26.7, 23.6, 2, "96% La 5p"], [26.9, 20.2, 4, "78% La 5p"], [44.8, 17.2, 2, "98% La 5s", "DFT's"]], "BEB_cross_section_Å²": {"12 eV": 0.72, "15 eV": 4.22, "20 eV": 9.42, "30 eV": 15.9, "50 eV": 20.6, "70 eV": 21.1, "100 eV": 19.9, "200 eV": 15.0, "500 eV": 8.48, "1000 eV": 5.05}, "its_peak": {"eV": 64, "Å²": 21.2}, "BEB_rate_coefficient_for_Maxwellian_electrons_m³_per_s": {"kT = 2 eV": 5.7e-16, "kT = 3 eV": 5e-15, "kT = 5 eV": 3.3e-14, "kT = 10 eV": 1.6e-13}, "agreement": "Its first level, at 10.95 eV, is 1% above ωB97M-V's vertical ionisation energy without its spin–orbit shift. Its peak is 10% above that on Hartree–Fock's levels, and its rate at kT = 3 eV is 21% above theirs."}, "in_ωB97M-V": {"dipole_moment_D": 1.4, "mean_polarisability_Å³": 17.2}, "atoms_in_ωB97X-D3(BJ)_Å": "La 0.000 0.000 0.000; Cl 2.103 -1.340 -0.776; Cl -1.080 1.735 -1.629; Cl -0.629 0.062 2.536; P 1.788 2.314 0.702; H 2.803 2.160 1.663; H 2.536 2.936 -0.312; H 1.152 3.449 1.233", "run_times": ["ωB97X-D3(BJ) relaxations of a neutral species, with its vibrations, and its single points in four functionals and with spin–orbit coupling, and its ions at that structure, its Hartree–Fock orbitals and its dipole in small fields, in PySCF (8 atoms): 765 s on 8 vCPUs (AMD EPYC).", "ωB97X-D3(BJ) single points of a neutral and its cation, with the neutral's Hartree–Fock orbitals and G0W0 levels, in PySCF (8 atoms): 99 s on 4 vCPUs (Intel Xeon)."]}